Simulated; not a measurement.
{"series": "Sn on Bi's site in different crystals", "what_changes": "the host, in order of its band gap", "about": "These values are gathered from the members' own records, and the series may have further members that aren't given here. A pair of members is compared in the methods that have both. The methods disagree on it if two put it in opposite orders, each by more than any stated margin, and it's otherwise too close to tell if one is within that margin. Signs are counted likewise. A percentage is null where the mean size is within the margin. Agreement between methods doesn't show that they're right.", "quantities": [{"quantity": "the donor level, at which it stops being positive, in eV below the conduction-band bottom", "methods_and_checks": ["Each member is one guest atom in a supercell at one k-point, corrected for the cell's size, and usually by a larger cell in r²SCAN, which in narrow gaps has four. With VASP its structures were searched for in PBEsol and relaxed in r²SCAN, with rVV10 where that is named. The hybrids HSE06 and DD-RSH-CAM, in our DFT code, start mainly from those and from each other's, and r²SCAN's levels are set against HSE06's band edges, so the three aren't independent. Spin–orbit coupling is left out. Where an element has several sites, members may be on different ones. A value that isn't settled is left out, and the members' own records have further doubts. On 104 measured levels r²SCAN was 14% of the gap off on average, which passed our mark. It missed on 3d metals on a site and in Ge. On 105 measured levels HSE06 was 13% of the gap off on average, which passed our mark. It missed on 3d metals on a site, on interstitials and in Ge. On 98 measured levels DD-RSH-CAM was 16% of the gap off on average, which passed our mark. It missed on 3d metals on a site, on interstitials, in Ge, on single acceptors, on interstitial hydrogen and on 3d metals. The tests of the method as it's run here weren't blind: the calculation, and our rules for which values count, were refined after results on those cases had been seen, though nothing was fitted to them. In earlier blind tests against measurement, all three passed our mark on hydrogen and missed it on single donors, and r²SCAN passed it on 3d metals and missed it on single acceptors. A level in the gap is never negative, so the tally of signs says nothing here."], "members": [{"member": "BiSbTe3 (P2/m)", "note": "None was found in each method."}, {"member": "Bi2Se3 (R-3m)", "note": "It is (+1/−1) in each method.", "r²SCAN+rVV10": 0.34, "HSE06": 0.31, "DD-RSH-CAM": 0.29}, {"member": "Bi2Te3 (R-3m)", "note": "None is counted, though there may be one, in each method."}, {"member": "SrBi2Ta2O9 (Cmc2_1)", "note": "It is (+1/−1) in each method.", "r²SCAN": 1.36, "HSE06": 1.27, "DD-RSH-CAM": 1.44}], "agreement": {"margin": 0.05, "all methods": {"on_each_member's_sign": {"agree": 2, "disagree": 0}, "on_each_pair's_order": {"agree": 1, "disagree": 0}}, "DD-RSH-CAM against HSE06": {"on_each_member's_sign": {"agree": 2, "disagree": 0}, "on_each_pair's_order": {"agree": 1, "disagree": 0}, "mean_difference": 0.075, "mean_absolute_difference_as_percent_of_the_mean_size": 12.0, "mean_absolute_difference_in_changes_between_members_as_percent_of_their_mean_size": 19.8}}}, {"quantity": "the acceptor level, at which it turns negative, in eV above the valence-band top", "methods_and_checks": ["Each member is one guest atom in a supercell at one k-point, corrected for the cell's size, and usually by a larger cell in r²SCAN, which in narrow gaps has four. With VASP its structures were searched for in PBEsol and relaxed in r²SCAN, with rVV10 where that is named. The hybrids HSE06 and DD-RSH-CAM, in our DFT code, start mainly from those and from each other's, and r²SCAN's levels are set against HSE06's band edges, so the three aren't independent. Spin–orbit coupling is left out. Where an element has several sites, members may be on different ones. A value that isn't settled is left out, and the members' own records have further doubts. On 104 measured levels r²SCAN was 14% of the gap off on average, which passed our mark. It missed on 3d metals on a site and in Ge. On 105 measured levels HSE06 was 13% of the gap off on average, which passed our mark. It missed on 3d metals on a site, on interstitials and in Ge. On 98 measured levels DD-RSH-CAM was 16% of the gap off on average, which passed our mark. It missed on 3d metals on a site, on interstitials, in Ge, on single acceptors, on interstitial hydrogen and on 3d metals. The tests of the method as it's run here weren't blind: the calculation, and our rules for which values count, were refined after results on those cases had been seen, though nothing was fitted to them. In earlier blind tests against measurement, all three passed our mark on hydrogen and missed it on single donors, and r²SCAN passed it on 3d metals and missed it on single acceptors. A level in the gap is never negative, so the tally of signs says nothing here."], "members": [{"member": "BiSbTe3 (P2/m)", "note": "A hydrogen-like model gives it in each method.", "r²SCAN+rVV10": 0.0, "HSE06": 0.0, "DD-RSH-CAM": 0.0}, {"member": "Bi2Se3 (R-3m)", "note": "It is (+1/−1) in each method.", "r²SCAN+rVV10": 0.47, "HSE06": 0.53, "DD-RSH-CAM": 0.45}, {"member": "Bi2Te3 (R-3m)", "note": "A spread carrier makes it less sure in HSE06 and DD-RSH-CAM.", "r²SCAN+rVV10": 0.08, "HSE06": 0.21, "DD-RSH-CAM": 0.12}, {"member": "SrBi2Ta2O9 (Cmc2_1)", "note": "It is (+1/−1) in each method.", "r²SCAN": 2.41, "HSE06": 2.48, "DD-RSH-CAM": 2.99}], "agreement": {"margin": 0.05, "all methods": {"on_each_member's_sign": {"agree": 3, "disagree": 0, "too_close_to_tell": 1}, "on_each_pair's_order": {"agree": 6, "disagree": 0}}, "DD-RSH-CAM against HSE06": {"on_each_member's_sign": {"agree": 3, "disagree": 0, "too_close_to_tell": 1}, "on_each_pair's_order": {"agree": 6, "disagree": 0}, "mean_difference": 0.085, "mean_absolute_difference_as_percent_of_the_mean_size": 21.1, "mean_absolute_difference_in_changes_between_members_as_percent_of_their_mean_size": 24.2}, "r²SCAN+rVV10 against HSE06": {"on_each_member's_sign": {"agree": 2, "disagree": 0, "too_close_to_tell": 1}, "on_each_pair's_order": {"agree": 3, "disagree": 0}, "mean_difference": -0.0633, "mean_absolute_difference_as_percent_of_the_mean_size": 25.7, "mean_absolute_difference_in_changes_between_members_as_percent_of_their_mean_size": 24.5}}}, {"quantity": "formation energy from the elements at 0 K, with the Fermi level in mid-gap, in eV", "methods_and_checks": ["The guest comes from its element at 0 K, and any atom that it replaces returns to its own, so no compound limits their chemical potentials. The Fermi level is in the middle of HSE06's gap, and each method has its own lowest charge there. The elements have r²SCAN's structures and magnetic orders in each method, but for weak moments and moves worth under 0.05 eV, and any change that r²SCAN found in a larger supercell is added in each. Unless it's noted otherwise, the r²SCAN and rev-vdW-DF2 values are VASP's, shifted by our DFT code's difference from it on single points in r²SCAN. The HSE06 value comes from the same code and supercells as its levels, with no dispersion forces. The rev-vdW-DF2 value comes from single points in VASP on r²SCAN's structures and spins, at each charge within 0.5 eV of the lowest in r²SCAN. HSE06's and rev-vdW-DF2's formation energies haven't been checked against measurements."], "members": [{"member": "BiSbTe3 (P2/m)", "r²SCAN+rVV10": 0.01, "HSE06": -0.01, "rev-vdW-DF2": -0.11}, {"member": "Bi2Se3 (R-3m)", "r²SCAN+rVV10": 0.24, "HSE06": 0.18, "rev-vdW-DF2": 0.23}, {"member": "Bi2Te3 (R-3m)", "r²SCAN+rVV10": 0.16, "HSE06": 0.14, "rev-vdW-DF2": 0.04}, {"member": "SrBi2Ta2O9 (Cmc2_1)", "r²SCAN": -0.14, "HSE06": -0.33, "rev-vdW-DF2": 0.05}], "agreement": {"margin": 0.1, "all methods": {"on_each_member's_sign": {"agree": 1, "disagree": 0, "too_close_to_tell": 3}, "on_each_pair's_order": {"agree": 3, "disagree": 1, "too_close_to_tell": 2}}, "rev-vdW-DF2 against HSE06": {"on_each_member's_sign": {"agree": 1, "disagree": 0, "too_close_to_tell": 3}, "on_each_pair's_order": {"agree": 3, "disagree": 1, "too_close_to_tell": 2}, "mean_difference": 0.0575, "mean_absolute_difference_as_percent_of_the_mean_size": 95.5, "mean_absolute_difference_in_changes_between_members_as_percent_of_their_mean_size": 94.6}, "r²SCAN+rVV10 against HSE06": {"on_each_member's_sign": {"agree": 2, "disagree": 0, "too_close_to_tell": 1}, "on_each_pair's_order": {"agree": 2, "disagree": 0, "too_close_to_tell": 1}, "mean_difference": 0.0333, "mean_absolute_difference_as_percent_of_the_mean_size": 30.3, "mean_absolute_difference_in_changes_between_members_as_percent_of_their_mean_size": 21.1}}}]}